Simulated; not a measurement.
{"formula": "SrNi4O8", "space_group": "R-3m", "property": "refractive index and optical absorption", "method": {"name": "r²SCAN+U by independent particles, moved to HSE06's gap, without excitons, local fields, phonons or spin–orbit coupling", "program": "dft", "known_error": "We have no test on magnets, and in our tests on 54 other crystals with direct gaps over 1.2 eV, it missed the refractive index measured below the gap by 3% on average."}, "notes": ["HSE06 can hold up moments and open a false gap in a compound that is really a metal, as many with one d electron or a mixed valence are.", "The onsets share the error of HSE06's gap. In our tests on 44 magnetic insulators of 3d metals, HSE06 missed the measured gap, mostly an edge of absorption, by 0.7 eV on average, and was usually too wide.", "The remaining notes are on the crystal's structure and ground state.", "In our tests on oxides of divalent Mn or Ni, the gap in r²SCAN with a U was mostly too narrow, by up to 1.8 eV.", "r²SCAN+U can choose the wrong magnetic order, or give one to a crystal that really has none."], "caution": "Some of these results are doubtful; see the notes after them.", "structure": {"cell": {"a": 5.667, "c": 17.921}, "sites": [["Sr", "3a", 0, 0, 0], ["Ni", "3b", 0, 0, 0.5], ["Ni", "9d", 0.5, 0, 0.5], ["O", "6c", 0, 0, 0.2199], ["O", "18h", 0.1562, 0.8438, 0.1114]], "relaxed_in": "r²SCAN+U (U = 2.4 eV on Ni)", "starting_structure": "a calculated one from the Materials Project"}, "values": {"refractive_index_at_long_wavelengths": 2.42, "electronic_permittivity": 5.88, "refractive_index_at_589_nm": 2.73, "refractive_index_at_589_nm_by_polarisation": {"across c": 2.94, "along c": 2.27}, "birefringence_at_long_wavelengths": 0.461, "birefringence_at_589_nm": 0.684, "abbe_number": null, "onset_of_direct_absorption_at_1_per_μm_eV": 2.03, "onset_above_band_gap_eV": 0.37, "onset_of_direct_absorption_at_10_per_μm_eV": 2.71, "direct_absorption_at_589_nm_per_μm": 0.88, "efficiency_of_an_ideal_solar_cell_0.5_μm_thick_by_direct_absorption_percent": 16.1}, "ground_state": {"method": "r²SCAN+U", "program": "dft", "energy_above_hull_meV_per_atom": 37, "magnetic_order": "antiferromagnetic"}, "notes_on_the_results": {"notes": ["Every transition is moved up by 1.14 eV, which makes the least direct gap 1.67 eV, as in HSE06. That is also its band gap, to within 0.02 eV.", "The transition across r²SCAN+U's least direct gap is forbidden or nearly so: its Kane energy 2|p|²/m is under 0.01 eV. The first transition at that point whose mean Kane energy is 1 eV or more lies 2.17 eV higher.", "Direct absorption that is under 1 per μm, but can still matter in a thick piece, begins at the least direct gap of 1.67 eV.", "Some polarisation reaches 1 per μm at 2.00 eV, and at 2.36 eV all of them do, a spread of 0.36 eV. By axis, it is first reached at 2.01 eV across c and 2.33 eV along c.", "Up to 9 eV, the mean ε₂, smoothed, has peaks of 2.3 at 2.8 eV, 12 at 4.1 eV and 3.1 at 7.2 eV.", "Light of 589 nm lies above the direct gap, so the index there is the real part of a complex one, which we haven't tested and which can change fast with the wavelength. The mean index rises by 0.3023 from 656 to 486 nm, for an Abbe number of 5.7, which doesn't count, since the crystal absorbs at or near those wavelengths.", "Sunlight (AM1.5G) offers 23.8 mA/cm² above the band gap of 1.66 eV, of which a film 500 nm thick on a mirror, with no reflection at its front, absorbs 13.1. With only the radiative loss of a perfect absorber with that gap, a film's efficiency would be 16.1%. That is as uncertain as the absorption near the edge.", "The shift exceeds the gap that it corrects, so the strength of the absorption near the edge is uncertain. Where that absorption is strong, the index is uncertain too, even at long wavelengths. In a magnet one shift for all transitions is crude, and those within an ion's own shell, which colour many such crystals, are missing.", "The order of its spins splits polarisations that the given structure makes alike, so the spread of the onsets is unsure, and the birefringence may owe something to that order.", "The remaining notes are on the crystal's structure and ground state.", "Learned potentials relaxed some other structures of this formula and put them higher, and DFT didn't calculate them, so one may still be lower."]}, "run_times": {"this_property": ["HSE06 single point with band energies (26 atoms, 30 k-points, bands at 6 k-points, spin-polarised): 11 min on 16 vCPUs (AMD EPYC).", "r²SCAN+U single point with independent-particle optics, 2 runs (26 atoms, 200 k-points, spin-polarised): 2.8 min (1 k-point for the optics, 83 empty bands) and 2.2 h (124 empty bands) on 16 vCPUs (AMD EPYC).", "Together these used 39 vCPU-hours."]}}